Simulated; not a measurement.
{"formula": "CrTcO4Cl", "space_group": "P-1", "property": "magnetic ground state among collinear orders", "method": {"name": "r²SCAN+U (U = 1 eV on Cr)", "program": "dft", "known_error": "On oxides and halides with a U in our tests, it told rightly whether a magnet has a net moment or is an antiferromagnet in 158 of 184, missed measured ordered moments by 0.3 μB on average, and gave an order to 10 of 11 that really have none. Its competing phases and elements may have used any of our builds. Put on one zero, their energies agreed within 0.13 meV per atom in nine of ten, but about one magnetic run in fifty ended in another state."}, "notes": ["The moments are spins alone, and a site's is that within a sphere whose radius is about 0.4 of its atom's shortest bond. That holds only a third to three quarters of a 4d or 5d ion's spin.", "A label such as O1 counts that element's sites, in the structure's order."], "caution": "Some of these results are doubtful; see the notes after them.", "values": {"magnetic_order": "antiferromagnetic", "kind_of_order_is_decided_in_this_method": true, "net_moment_μB_per_formula_unit": 0.0, "site_moments_μB": {"Cr": [2.42, -2.42], "Tc": [0.35, -0.35], "O1": [0.1, -0.1], "O2": [0.06, -0.06]}, "list_of_orders_from_another_structure_or_filling": [{"order": "spins opposed in none of the Cr–Cr pairs at 3.55 Å, none of the Cr–Tc pairs at 3.58 Å and all at 3.62 Å", "energy_meV_per_magnetic_atom": -44}, {"order": "spins opposed in all of the Cr–Cr pairs at 3.55 Å, none of the Cr–Tc pairs at 3.58 Å and all at 3.62 Å", "energy_meV_per_magnetic_atom": -43}, {"order": "the ground state's order (spins opposed in none of the Cr–Cr pairs at 3.55 Å, half of the Cr–Tc pairs at 3.58 Å and all at 3.62 Å)", "energy_meV_per_magnetic_atom": -42}, {"order": "spins opposed in none of the Cr–Cr pairs at 3.55 Å, all of the Cr–Tc pairs at 3.58 Å and all at 3.62 Å", "energy_meV_per_magnetic_atom": -35}, {"order": "parallel spins", "energy_meV_per_magnetic_atom": 0}, {"order": "Cr opposed to Tc (spins opposed in none of the Cr–Cr pairs at 3.55 Å, all of the Cr–Tc pairs at 3.58 Å and all at 3.62 Å)", "energy_meV_per_magnetic_atom": 13.4}]}, "structure": {"cell": {"a": 5.279, "b": 5.604, "c": 8.094, "alpha": 105.69, "beta": 98.99, "gamma": 105.11}, "sites": [["Cr", "2i", 0.0726, 0.1989, 0.2229], ["Tc", "2i", 0.3017, 0.3457, 0.6707], ["O", "2i", 0.0709, 0.5233, 0.678], ["O", "2i", 0.2106, 0.0586, 0.7254], ["O", "2i", 0.3171, 0.2421, 0.4457], ["O", "2i", 0.3865, 0.4456, 0.1873], ["Cl", "2i", 0.1967, 0.8519, 0.0582]], "relaxed_in": "r²SCAN+U (U = 1 eV on Cr)", "starting_structure": "a calculated one from the Alexandria database"}, "ground_state": {"method": "r²SCAN+U", "program": "dft", "energy_above_hull_meV_per_atom": 78}, "notes_on_the_results": {"notes": ["By their coarse meshes of k-points, the list's energies can be several meV off.", "The runs in the list of orders had another structure, spin state or filling of the orbitals than the ground state, so their energies don't measure the coupling of its spins.", "The crystal's relaxation began in space group C2/m with 14 atoms in the primitive cell, and didn't keep that symmetry.", "Spins are parallel out to 3.53 Å, and opposed in all of the Cr–Tc pairs at 3.57 Å and in all at 3.62 Å. The spins form alternating (101) layers, 1.1 to 1.5 Å apart. The pairs that O bridges at over 140° are Cr–O–Tc at 3.57 Å (147°) and 3.62 Å (156°), all opposed.", "This is the lowest state found from 32 collinear starts. The list's distances and energies, per Cr or Tc atom, are from rougher runs with fewer k-points, on the structure to which parallel spins first relaxed. With the two compared states relaxed and with the full k-points, this state lies 47 meV per Cr or Tc atom below parallel spins. The order that is lowest in the list was relaxed too, and ended clearly higher. The list leaves out further states, from −40 up. In the list, the states at 0 and +13.4 are metals.", "Parallel spins gain 34 meV per Cr or Tc atom by a distortion that changes the crystal's symmetry, to which an opposed order led, and the comparison allows for that.", "The crystal has moments on Tc, which has no U, and in our tests on such compounds the gap in r²SCAN+U was typically a third of HSE06's."]}}